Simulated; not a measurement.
{"series": "Wet etching of SiH₃–Cl, with 3 further water molecules", "what_changes": "the etchant", "about": "These values are gathered from the members' own records, and the series may have further members that aren't given here. A pair of members is compared in the methods that have both. The methods disagree on it if two put it in opposite orders, each by more than any stated margin, and it's otherwise too close to tell if one is within that margin. Signs are counted likewise. A percentage is null where the mean size is within the margin. Agreement between methods doesn't show that they're right.", "quantities": [{"quantity": "the free-energy barrier at 25 °C, in kJ/mol, as the largest rise from the separate reactants, their complex or an intermediate", "methods_and_checks": ["Each cluster is a free molecule, whose name gives the bond that breaks after a dash, or as atoms 1 and 2 of its SMILES, and one step's rate isn't a film's etch rate. The functionals' values are def2-TZVPD single points by PySCF 2.15.1, in SMD water unless another continuum is named, on B3LYP-D4's structures, which a learned potential proposed, and with B3LYP-D4's vibrations. Any CCSD(T) is Psi4 1.11's DLPNO, with MP2's correction to the basis limit and ωB97M-V's solvation. The separate reactants are the cluster alone, and the etchant with its waters, each at 1 mol/L but for water, which is pure. Every method's barrier is along the path whose top is the lowest found by ωB97M-V, though it may start from a minimum beside that path, and every method's highest free energy is on that same path, which needn't be the lowest by the other methods. These calculations missed their check against measurements. ωB97M-V's barriers are 13 kJ/mol (17%) off on average for molecules in water, and order 49 of 53 clearly different pairs rightly, but its differences are about as far off as the measured ones are large. Against films' etch rates it's 27 kJ/mol (30%) off for Si, Ge and their compounds, and 44 (54%) too low for metals' oxides. It orders only 24 of 35 clear pairs of films rightly, and wrongly makes nitride faster than silica in dilute HF, and Ge slower than Si in H₂O₂.", {"for": ["OH⁻", "H₃O⁺ (hydrolysis)", "water, helped by HF"], "about": "Water's own path also runs in such a bath, so a barrier above water's doesn't mean that this etchant slows the step."}, {"for": ["H₃O⁺ (hydrolysis)"], "about": "H₃O⁺ has to stay beside the bond, and one of its own few waters attacks, so its barrier is probably higher than in a bath. "}], "members": [{"member": "water", "note": "Associative.", "ωB97M-V": 22.2, "PBE0-D3(BJ)": 20.3, "r²SCAN-D4": 20.2, "LC-ωPBE-D3(BJ)": 22.1, "CCSD(T)": 33.5, "ωB97M-V in C-PCM": 24.2}, {"member": "OH⁻", "note": "Direct. Its record lists a doubt.", "ωB97M-V": 33.0, "PBE0-D3(BJ)": 32.6, "r²SCAN-D4": 32.2, "LC-ωPBE-D3(BJ)": 33.5, "CCSD(T)": 33.9, "ωB97M-V in C-PCM": 37.9}, {"member": "H₃O⁺ (hydrolysis)", "note": "Associative.", "PBE0-D3(BJ)": 60.3, "r²SCAN-D4": 55.3, "LC-ωPBE-D3(BJ)": 66.7, "CCSD(T)": 73.0, "ωB97M-V in C-PCM": 74.3}, {"member": "HF", "note": "Associative.", "ωB97M-V": 27.5, "PBE0-D3(BJ)": 26.8, "r²SCAN-D4": 22.6, "LC-ωPBE-D3(BJ)": 28.1, "CCSD(T)": 35.3, "ωB97M-V in C-PCM": 32.5}, {"member": "F⁻", "note": "Associative. Its record lists a doubt.", "ωB97M-V": 30.0, "PBE0-D3(BJ)": 31.0, "r²SCAN-D4": 28.7, "LC-ωPBE-D3(BJ)": 31.2, "CCSD(T)": 31.4, "ωB97M-V in C-PCM": 32.3}, {"member": "HF₂⁻", "note": "Associative. Its record lists a doubt.", "ωB97M-V": 34.4, "PBE0-D3(BJ)": 31.9, "r²SCAN-D4": 29.9, "LC-ωPBE-D3(BJ)": 35.2, "CCSD(T)": 38.8, "ωB97M-V in C-PCM": 32.7}, {"member": "water, helped by HF", "note": "Associative.", "ωB97M-V": 32.5, "PBE0-D3(BJ)": 27.7, "r²SCAN-D4": 27.3, "LC-ωPBE-D3(BJ)": 32.1, "CCSD(T)": 45.1, "ωB97M-V in C-PCM": 36.0}]}, {"quantity": "the path's highest free energy above the separate reactants at 25 °C, in kJ/mol", "methods_and_checks": ["Each cluster is a free molecule, whose name gives the bond that breaks after a dash, or as atoms 1 and 2 of its SMILES, and one step's rate isn't a film's etch rate. The functionals' values are def2-TZVPD single points by PySCF 2.15.1, in SMD water unless another continuum is named, on B3LYP-D4's structures, which a learned potential proposed, and with B3LYP-D4's vibrations. Any CCSD(T) is Psi4 1.11's DLPNO, with MP2's correction to the basis limit and ωB97M-V's solvation. The separate reactants are the cluster alone, and the etchant with its waters, each at 1 mol/L but for water, which is pure. Every method's barrier is along the path whose top is the lowest found by ωB97M-V, though it may start from a minimum beside that path, and every method's highest free energy is on that same path, which needn't be the lowest by the other methods. These calculations missed their check against measurements. ωB97M-V's barriers are 13 kJ/mol (17%) off on average for molecules in water, and order 49 of 53 clearly different pairs rightly, but its differences are about as far off as the measured ones are large. Against films' etch rates it's 27 kJ/mol (30%) off for Si, Ge and their compounds, and 44 (54%) too low for metals' oxides. It orders only 24 of 35 clear pairs of films rightly, and wrongly makes nitride faster than silica in dilute HF, and Ge slower than Si in H₂O₂.", {"for": ["OH⁻", "H₃O⁺ (hydrolysis)", "water, helped by HF"], "about": "Water's own path also runs in such a bath, so a barrier above water's doesn't mean that this etchant slows the step."}, {"for": ["H₃O⁺ (hydrolysis)"], "about": "H₃O⁺ has to stay beside the bond, and one of its own few waters attacks, so its barrier is probably higher than in a bath. "}], "members": [{"member": "water", "ωB97M-V": 22.2, "PBE0-D3(BJ)": 20.3, "r²SCAN-D4": 20.2, "LC-ωPBE-D3(BJ)": 22.1, "CCSD(T)": 33.5, "ωB97M-V in C-PCM": 24.2}, {"member": "OH⁻", "ωB97M-V": 33.0, "PBE0-D3(BJ)": 32.6, "r²SCAN-D4": 32.2, "LC-ωPBE-D3(BJ)": 33.5, "CCSD(T)": 33.9, "ωB97M-V in C-PCM": 37.9}, {"member": "H₃O⁺ (hydrolysis)", "PBE0-D3(BJ)": 60.3, "r²SCAN-D4": 55.3, "LC-ωPBE-D3(BJ)": 66.7, "CCSD(T)": 73.0, "ωB97M-V in C-PCM": 74.3}, {"member": "HF", "ωB97M-V": 27.5, "PBE0-D3(BJ)": 26.8, "r²SCAN-D4": 22.6, "LC-ωPBE-D3(BJ)": 28.1, "CCSD(T)": 35.3, "ωB97M-V in C-PCM": 32.5}, {"member": "F⁻", "ωB97M-V": 30.0, "PBE0-D3(BJ)": 31.0, "r²SCAN-D4": 28.7, "LC-ωPBE-D3(BJ)": 31.2, "CCSD(T)": 31.4, "ωB97M-V in C-PCM": 32.3}, {"member": "HF₂⁻", "ωB97M-V": 34.4, "PBE0-D3(BJ)": 31.9, "r²SCAN-D4": 29.9, "LC-ωPBE-D3(BJ)": 35.2, "CCSD(T)": 38.8, "ωB97M-V in C-PCM": 32.7}, {"member": "water, helped by HF", "ωB97M-V": 32.5, "PBE0-D3(BJ)": 27.7, "r²SCAN-D4": 27.3, "LC-ωPBE-D3(BJ)": 32.1, "CCSD(T)": 45.1, "ωB97M-V in C-PCM": 36.0}]}, {"quantity": "the free energy of the whole reaction with the neutral reagent, between separate molecules with no explicit water at 25 °C, in kJ/mol", "methods_and_checks": ["Each cluster is a free molecule, whose name gives the bond that breaks after a dash, or as atoms 1 and 2 of its SMILES, and one step's rate isn't a film's etch rate. The functionals' values are def2-TZVPD single points by PySCF 2.15.1, in SMD water unless another continuum is named, on B3LYP-D4's structures, which a learned potential proposed, and with B3LYP-D4's vibrations. Any CCSD(T) is Psi4 1.11's DLPNO, with MP2's correction to the basis limit and ωB97M-V's solvation. The separate reactants are the cluster alone, and the etchant with its waters, each at 1 mol/L but for water, which is pure.", "Against eight measured equilibria, ωB97M-V's net reactions are 28 kJ/mol (109%) too favourable for the four in which HF replaces a borate's OH, and 6 (47%) off on average for the rest.", {"for": ["HF"], "about": "Against the NBS tables (Wagman et al., J. Phys. Chem. Ref. Data 11, Suppl. 2, 1982), ωB97M-V in SMD hydrates a lone HF 14 kJ/mol (43%) too weakly, and a water 4 kJ/mol (16%) too strongly, which by itself makes the side with HF too high."}], "members": [{"member": "water", "ωB97M-V": 5.7, "PBE0-D3(BJ)": 11.2, "r²SCAN-D4": 5.7, "LC-ωPBE-D3(BJ)": 7.2, "CCSD(T)": 6.6, "ωB97M-V in C-PCM": -0.5}, {"member": "HF", "ωB97M-V": -26.6, "PBE0-D3(BJ)": -19.2, "r²SCAN-D4": -27.5, "LC-ωPBE-D3(BJ)": -24.1, "CCSD(T)": -26.1, "ωB97M-V in C-PCM": -30.1}], "agreement": {"margin": 4.0, "all methods": {"on_each_member's_sign": {"agree": 1, "disagree": 0, "too_close_to_tell": 1}, "on_each_pair's_order": {"agree": 1, "disagree": 0}}, "PBE0-D3(BJ) against ωB97M-V": {"on_each_member's_sign": {"agree": 2, "disagree": 0}, "on_each_pair's_order": {"agree": 1, "disagree": 0}, "mean_difference": 6.45, "mean_absolute_difference_as_percent_of_the_mean_size": 39.9, "mean_absolute_difference_in_changes_between_members_as_percent_of_their_mean_size": 5.9}, "r²SCAN-D4 against ωB97M-V": {"on_each_member's_sign": {"agree": 2, "disagree": 0}, "on_each_pair's_order": {"agree": 1, "disagree": 0}, "mean_difference": -0.45, "mean_absolute_difference_as_percent_of_the_mean_size": 2.8, "mean_absolute_difference_in_changes_between_members_as_percent_of_their_mean_size": 2.8}, "LC-ωPBE-D3(BJ) against ωB97M-V": {"on_each_member's_sign": {"agree": 2, "disagree": 0}, "on_each_pair's_order": {"agree": 1, "disagree": 0}, "mean_difference": 2.0, "mean_absolute_difference_as_percent_of_the_mean_size": 12.4, "mean_absolute_difference_in_changes_between_members_as_percent_of_their_mean_size": 3.1}, "CCSD(T) against ωB97M-V": {"on_each_member's_sign": {"agree": 2, "disagree": 0}, "on_each_pair's_order": {"agree": 1, "disagree": 0}, "mean_difference": 0.7, "mean_absolute_difference_as_percent_of_the_mean_size": 4.3, "mean_absolute_difference_in_changes_between_members_as_percent_of_their_mean_size": 1.2}, "ωB97M-V in C-PCM against ωB97M-V": {"on_each_member's_sign": {"agree": 1, "disagree": 0, "too_close_to_tell": 1}, "on_each_pair's_order": {"agree": 1, "disagree": 0}, "mean_difference": -4.85, "mean_absolute_difference_as_percent_of_the_mean_size": 30.0, "mean_absolute_difference_in_changes_between_members_as_percent_of_their_mean_size": 8.4}}}]}